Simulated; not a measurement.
{"formula": "YAu4Zn", "space_group": "C2/m", "property": "Mössbauer parameters", "of": {"nucleus": "197Au"}, "method": {"name": "r²SCAN", "program": "dft", "known_error": "Those of linear gold(I) were 11 to 38% too small, and those of square-planar gold(III) up to 1.9 mm/s off, most of all where the measured one is near zero."}, "notes": ["Spin–orbit coupling is left out, which can move the gradients at and beside Au. In our tests it moved some heavy elements' by next to nothing, and Bi's in Bi₂Se₃ by over half.", "The line was fitted to shifts from −1.47 to +2.45 mm/s, so one outside that range may be further off."], "caution": "Some of these results are doubtful; see the notes after them.", "structure": {"cell": {"a": 8.01, "b": 6.554, "c": 8.96, "beta": 93.29}, "sites": [["Y", "4i", 0.1855, 0, 0.7996], ["Au", "4g", 0, 0.2929, 0], ["Au", "4i", 0.2201, 0, 0.1311], ["Au", "8j", 0.1151, 0.2154, 0.3875], ["Zn", "4i", 0.3961, 0, 0.3803]], "relaxed_in": "r²SCAN", "starting_structure": "a calculated one from the Alexandria database"}, "values": {"sites": {"Au1": {"isomer_shift_mm_per_s": null, "quadrupole_splitting_mm_per_s": 1.95, "Vzz_1e21_V_per_m2": 17.9, "asymmetry": 0.4, "Vzz_axis": "along c"}, "Au2": {"isomer_shift_mm_per_s": null, "quadrupole_splitting_mm_per_s": -0.67, "Vzz_1e21_V_per_m2": -6.31, "asymmetry": 0.07, "Vzz_axis": "at 64° to its shortest bond (to Zn)"}, "Au3": {"isomer_shift_mm_per_s": null, "quadrupole_splitting_mm_per_s": -2.12, "Vzz_1e21_V_per_m2": -18.7, "asymmetry": 0.64, "Vzz_axis": "at 34° to its shortest bond (to Zn)"}}}, "ground_state": {"method": "r²SCAN", "program": "dft", "energy_above_hull_meV_per_atom": 68, "magnetic_order": "none"}, "notes_on_the_results": {"notes": ["The parameters are for atoms at rest. Velocities are for the γ ray of 77.3 keV. The splitting has the sign of eQVzz, for the ground level's tabulated quadrupole moment Q of +547 mb (Stone, IAEA, INDC(NDS)-0833, 2021). A site's number counts its element's sites in the structure's order.", "At Au1 the isomer shift comes out as +3.21 mm/s.", "At Au2 the isomer shift comes out as +2.52 mm/s.", "At Au2, a coarser mesh of k-points changes the quadrupole splitting by 0.04 mm/s.", "At Au3 the isomer shift comes out as +3.92 mm/s.", "By Löwdin's projections in the DFT code, Au1's d orbitals hold 9.70 electrons, and dxy + dx²−y² − (dxz + dyz)/2 − dz² is −0.03, with z along the axis of Vzz; Au2's d orbitals hold 9.71 electrons, and dxy + dx²−y² − (dxz + dyz)/2 − dz² is +0.01, with z along the axis of Vzz; Au3's d orbitals hold 9.74 electrons, and dxy + dx²−y² − (dxz + dyz)/2 − dz² is +0.01, with z along the axis of Vzz. These counts move charge from anions to cations, so they compare only between sites with like neighbours, and to about 0.03 electron. A positive imbalance makes Vzz more positive, but uneven p orbitals, which aren't counted, often outweigh it.", "The isomer shift is against a source in Pt, from the density at the nucleus by a straight line that is fitted to the measured shifts of 12 sites. It misses those by nearly a fifth of their range, so the shift isn't given as a value."]}, "run_times": {"this_property": ["r²SCAN single point with electric field gradients (12 atoms, 864 k-points): 91 s on 16 vCPUs (Intel Xeon).", "r²SCAN single point with electric field gradients on a coarser k-mesh as a check (12 atoms, 384 k-points): 63 s on 4 vCPUs (Intel Xeon).", "r²SCAN single point (12 atoms, 384 k-points): 41 s on 16 vCPUs (Intel Xeon).", "Together these used 39 vCPU-minutes."]}}